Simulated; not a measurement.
{"formula": "RbMgF3", "space_group": "Pm-3m", "property": "relaxed structure and formation energy", "method": {"name": "r²SCAN", "program": "dft", "known_error": "On oxides and halides in our tests, it missed measured formation enthalpies by 0.07 eV per atom and volumes by 1% on average. Its competing phases and elements may have used one too. Put on one zero, their energies agreed within 0.13 meV per atom in nine of ten, but about one magnetic run in fifty ended in another state."}, "notes": ["A learned potential took the relaxation's first steps, and DFT finished it. No distortion of lower symmetry was looked for, except any that an order of spins or orbitals brings, so the crystal may be unstable against one.", "The hull is built from a list of measured and predicted phases of these elements, in the same method. Most of those were relaxed by a learned potential and then loosely by DFT, which in a few left the potential's cell as it was.", "The formation energy is relative to bcc Rb, hcp Mg and F₂ molecules.", "The gap of a halide in r²SCAN is typically 25 to 35% too narrow, by our tests."], "structure": {"cell": {"a": 4.06}, "sites": [["Rb", "1a", 0, 0, 0], ["Mg", "1b", 0.5, 0.5, 0.5], ["F", "3c", 0, 0.5, 0.5]], "relaxed_in": "r²SCAN", "before_relaxation": {"source": "a calculated one from the Materials Project", "space_group": "Pm-3m", "cell": {"a": 4.057}, "sites": [["Rb", "1a", 0, 0, 0], ["Mg", "1b", 0.5, 0.5, 0.5], ["F", "3c", 0, 0.5, 0.5]]}}, "values": {"formation_energy_eV_per_atom": -3.541, "energy_above_hull_meV_per_atom": 0, "cohesive_energy_eV_per_atom": 4.56, "band_gap_eV": 8.32, "gap_is_direct": false, "least_direct_gap_eV": 8.48, "density_g_per_cm3": 4.14, "volume_Å3_per_atom": 13.38, "magnetic_order": "none", "dimensions_of_bonding": 3, "is_polar": false, "nearest_neighbours_Å": {"Mg–F": 2.03, "Rb–F": 2.87}, "neighbours": {"Rb": "12 F at 2.87 Å [RbF₁₂ cuboctahedron]", "Mg": "6 F at 2.03 Å [MgF₆ octahedron]", "F": "2 Mg at 2.03 Å (180° apart) and 4 Rb at 2.87 Å"}, "shortest_distances_of_other_pairs_Å": {"Rb–Mg": 3.52}, "lowest_mixture_of_other_formulas": [{"formula": "Rb4Mg3F10", "space_group": "I4/mmm", "share_of_atoms": 0.85, "formation_energy_eV_per_atom": -3.47, "structure_is_from": "Alexandria"}, {"formula": "MgF2", "space_group": "P4_2/mnm", "share_of_atoms": 0.15, "formation_energy_eV_per_atom": -3.835, "structure_is_from": "the Materials Project"}], "energy_above_that_mixture_meV_per_atom": -16}, "notes_on_the_results": {"notes": ["Through its 6 F, Mg shares corners with 6 Mg (Mg–F–Mg 180°). That count leaves out Rb.", "Another structure of this formula, one from the Materials Project in space group P6_3/mmc, lies 4 meV per atom above the crystal, which counts as a tie, and its volume is about 4% larger.", "The relaxed crystal is itself among the listed phases, one from the Materials Project, and the Materials Project or the COD lists a sample in its space group.", "No moments survive from a start with parallel spins.", "The band gap is indirect, from R to Γ. The least direct gap lies at Γ."]}, "run_times": {"relaxation_and_ground_state": ["r²SCAN single point, 2 runs (5 atoms): 5 s (9×9×9 k-mesh) and 6 s (128 k-points, spin-polarised) on 4 vCPUs (AMD EPYC).", "r²SCAN relaxation (5 atoms, 128 k-points, 4 steps): 6 s on 4 vCPUs (AMD EPYC).", "r²SCAN single point with band energies, 2 runs (5 atoms, 128 k-points): 4 s (bands at 4 k-points) and 5 s (bands at 49 k-points) on 4 vCPUs (AMD EPYC).", "Together these used 1.7 vCPU-minutes."]}}